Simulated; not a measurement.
{"formula": "Cs2RuCl4F2", "space_group": "I4/mmm", "property": "relaxed structure and formation energy", "method": {"name": "r²SCAN+rVV10", "program": "dft"}, "notes": ["A learned potential took the relaxation's first steps, and DFT finished it. No distortion of lower symmetry was looked for, except any that an order of spins or orbitals brings, so the crystal may be unstable against one.", "The hull is built from a list of measured and predicted phases of these elements, in the same method. Most of those were relaxed by a learned potential and then loosely by DFT, which in a few left the potential's cell as it was.", "In our tests the cohesive energies of 22 transition metals missed by 0.4 eV per atom on average, and a compound carries its elements' errors in proportion.", "The formation energy is relative to bcc Cs, hcp Ru, Cl₂ molecules and F₂ molecules.", "Our list of phases has no other structure of this formula, so none was compared.", "Its gap is called direct or indirect in the zone of the magnetic cell, which is twice as large as the crystal's primitive cell and folds its bands.", "Without a U, the gap in r²SCAN+rVV10 of a compound with moments on an open d shell can be several times too narrow.", "The calculation leaves out spin–orbit coupling, which is strong on Ru, and can change or remove the moments, and with them the order and any gap.", "r²SCAN+rVV10 can choose the wrong magnetic order, or give one to a crystal that really has none."], "caution": "Some of these results are doubtful; see the notes after them.", "structure": {"cell": {"a": 6.977, "c": 10.029}, "sites": [["Cs", "4d", 0, 0.5, 0.25], ["Ru", "2a", 0, 0, 0], ["Cl", "8h", 0.2383, 0.2383, 0], ["F", "4e", 0, 0, 0.1889]], "relaxed_in": "r²SCAN+rVV10", "before_relaxation": {"source": "a calculated one, made by putting other elements into a structure from the Materials Project or the Crystallography Open Database and relaxing it with the learned potential PET-OMat", "space_group": "I4/mmm", "cell": {"a": 7.295, "c": 10.256}, "sites": [["Cs", "4d", 0, 0.5, 0.25], ["Ru", "2a", 0, 0, 0], ["Cl", "8h", 0.2289, 0.2289, 0], ["F", "4e", 0, 0, 0.1864]]}}, "values": {"formation_energy_eV_per_atom": -1.95, "energy_above_hull_meV_per_atom": 14, "cohesive_energy_eV_per_atom": 3.65, "band_gap_eV": 0.85, "gap_is_direct": true, "least_direct_gap_eV": 0.85, "density_g_per_cm3": 3.72, "volume_Å3_per_atom": 27.12, "magnetic_order": "antiferromagnetic", "kind_of_order_is_decided_in_this_method": false, "net_moment_μB_per_formula_unit": 0.0, "dimensions_of_bonding": 3, "is_polar": false, "nearest_neighbours_Å": {"Ru–F": 1.89, "Ru–Cl": 2.35, "Cs–Cl": 3.52}, "neighbours": {"Cs": "8 Cl at 3.52 Å and 4 F at 3.54 Å [distorted CsCl₈F₄ cuboctahedron]", "Ru": "2 F at 1.89 Å (180° apart) and 4 Cl at 2.35 Å [RuF₂Cl₄ octahedron]", "Cl": "1 Ru at 2.35 Å and 4 Cs at 3.52 Å", "F": "1 Ru at 1.89 Å and 4 Cs at 3.54 Å"}, "lowest_mixture_of_other_formulas": [{"formula": "Cs2RuCl6", "space_group": "Fm-3m", "share_of_atoms": 0.667, "formation_energy_eV_per_atom": -1.617, "structure_is_by_analogy": true}, {"formula": "Cs2RuF6", "space_group": "P-3m1", "share_of_atoms": 0.333, "formation_energy_eV_per_atom": -2.655, "structure_is_by_analogy": true}], "energy_above_that_mixture_meV_per_atom": 14}, "notes_on_the_results": {"notes": ["The lowest orders that were compared lie within 1 meV per magnetic atom of each other, so in this method the crystal would order only below about 10 K, if at all, unless other pairs of spins couple more strongly.", "The magnetic order is undecided, since the lowest states are too close to rank with confidence.", "The gap depends on the order: in r²SCAN+rVV10 and on the same k-points, another state, with a net moment of 2.0 μB per formula unit, has a gap that is 0.16 eV narrower."], "on_the_method": {"known_error": "On compounds with a large volume per atom in our tests, it missed measured formation enthalpies by 0.06 eV per atom and volumes by 1.7% on average. Its competing phases and elements may have used any of our builds. Put on one zero, their energies agreed within 0.13 meV per atom in nine of ten, but about one magnetic run in fifty ended in another state."}}, "run_times": {"relaxation_and_ground_state": ["r²SCAN+rVV10 single point, 9 runs: from 4 s (9 atoms, 75 k-points, light settings) to 32 s (9 atoms, 200 k-points, spin-polarised) on 4 vCPUs, summing to 2.2 min.", "r²SCAN+rVV10 single point, 3 runs (18 atoms, spin-polarised): from 8 s (54 k-points, light settings) to 17 s (108 k-points) on 16 vCPUs (Intel Xeon), summing to 41 s.", "r²SCAN+rVV10 relaxation (9 atoms, 75 k-points, spin-polarised, 6 steps): 9 s on 16 vCPUs (Intel Xeon).", "r²SCAN+rVV10 single point with band energies, 2 runs (18 atoms, 108 k-points, spin-polarised): 14 s (bands at 8 k-points) and 28 s (bands at 56 k-points) on 16 vCPUs (Intel Xeon).", "Together these used 33 vCPU-minutes."]}}